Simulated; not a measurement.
{"formula": "ZnS", "space_group": "R3m", "property": "electric field gradients and quadrupole couplings", "method": {"name": "r²SCAN", "program": "dft", "known_error": "In our tests on 74 crystals, 83 quadrupole couplings of various elements lay typically 10% from the measured ones, and within 25% four times in five, though small ones can be far off."}, "notes": ["The gradients are for atoms at rest. Vzz is the tensor's principal value of largest size. A coupling is the size of eQVzz/h, for the isotope's tabulated quadrupole moment Q (Stone, IAEA, INDC(NDS)-0833, 2021). A site's number counts its element's sites in the structure's order.", "The remaining notes are on the crystal's structure and ground state.", "The gap in r²SCAN is typically 20 to 30% too narrow, by our tests."], "structure": {"cell": {"a": 3.81, "c": 168.164}, "sites": [["Zn", "3a", 0, 0, 0], ["Zn", "3a", 0, 0, 0.0371], ["Zn", "3a", 0, 0, 0.0741], ["Zn", "3a", 0, 0, 0.1297], ["Zn", "3a", 0, 0, 0.1852], ["Zn", "3a", 0, 0, 0.2408], ["Zn", "3a", 0, 0, 0.2963], ["Zn", "3a", 0, 0, 0.3519], ["Zn", "3a", 0, 0, 0.426], ["Zn", "3a", 0, 0, 0.4815], ["Zn", "3a", 0, 0, 0.5556], ["Zn", "3a", 0, 0, 0.5926], ["Zn", "3a", 0, 0, 0.6482], ["Zn", "3a", 0, 0, 0.7223], ["Zn", "3a", 0, 0, 0.7778], ["Zn", "3a", 0, 0, 0.8333], ["Zn", "3a", 0, 0, 0.8704], ["Zn", "3a", 0, 0, 0.9445], ["S", "3a", 0, 0, 0.0139], ["S", "3a", 0, 0, 0.0509], ["S", "3a", 0, 0, 0.088], ["S", "3a", 0, 0, 0.1435], ["S", "3a", 0, 0, 0.1991], ["S", "3a", 0, 0, 0.2547], ["S", "3a", 0, 0, 0.3102], ["S", "3a", 0, 0, 0.3658], ["S", "3a", 0, 0, 0.4398], ["S", "3a", 0, 0, 0.4954], ["S", "3a", 0, 0, 0.5694], ["S", "3a", 0, 0, 0.6065], ["S", "3a", 0, 0, 0.662], ["S", "3a", 0, 0, 0.7362], ["S", "3a", 0, 0, 0.7917], ["S", "3a", 0, 0, 0.8472], ["S", "3a", 0, 0, 0.8843], ["S", "3a", 0, 0, 0.9584]], "relaxed_in": "r²SCAN", "starting_structure": "a calculated one from the Materials Project"}, "values": {"sites": {"Zn1": {"Vzz_1e21_V_per_m2": 0.025, "asymmetry": 0.0, "Vzz_axis": "along c (towards a neighbouring S)", "isotope": "67Zn", "quadrupole_coupling_size_MHz": 0.075, "highest_NQR_line_MHz": 0.022}, "Zn2": {"Vzz_1e21_V_per_m2": 0.059, "asymmetry": 0.0, "Vzz_axis": "along c (towards a neighbouring S)", "isotope": "67Zn", "quadrupole_coupling_size_MHz": 0.173, "highest_NQR_line_MHz": 0.052}, "Zn3": {"Vzz_1e21_V_per_m2": 0.047, "asymmetry": 0.0, "Vzz_axis": "along c (towards a neighbouring S)", "isotope": "67Zn", "quadrupole_coupling_size_MHz": 0.139, "highest_NQR_line_MHz": 0.042}, "Zn4": {"Vzz_1e21_V_per_m2": 0.014, "asymmetry": 0.0, "Vzz_axis": "along c (towards a neighbouring S)", "isotope": "67Zn", "quadrupole_coupling_size_MHz": 0.043, "highest_NQR_line_MHz": 0.013}, "Zn5": {"Vzz_1e21_V_per_m2": -0.082, "asymmetry": 0.0, "Vzz_axis": "along c (towards a neighbouring S)", "isotope": "67Zn", "quadrupole_coupling_size_MHz": 0.242, "highest_NQR_line_MHz": 0.073}, "Zn6": {"Vzz_1e21_V_per_m2": -0.075, "asymmetry": 0.0, "Vzz_axis": "along c (towards a neighbouring S)", "isotope": "67Zn", "quadrupole_coupling_size_MHz": 0.221, "highest_NQR_line_MHz": 0.066}, "Zn7": {"Vzz_1e21_V_per_m2": 0.014, "asymmetry": 0.0, "Vzz_axis": "along c (towards a neighbouring S)", "isotope": "67Zn", "quadrupole_coupling_size_MHz": 0.042, "highest_NQR_line_MHz": 0.013}, "Zn8": {"Vzz_1e21_V_per_m2": -0.081, "asymmetry": 0.0, "Vzz_axis": "along c (towards a neighbouring S)", "isotope": "67Zn", "quadrupole_coupling_size_MHz": 0.24, "highest_NQR_line_MHz": 0.072}, "Zn9": {"Vzz_1e21_V_per_m2": 0.017, "asymmetry": 0.0, "Vzz_axis": "along c (towards a neighbouring S)", "isotope": "67Zn", "quadrupole_coupling_size_MHz": 0.051, "highest_NQR_line_MHz": 0.015}, "Zn10": {"Vzz_1e21_V_per_m2": 0.011, "asymmetry": 0.0, "Vzz_axis": "along c (towards a neighbouring S)", "isotope": "67Zn", "quadrupole_coupling_size_MHz": 0.033, "highest_NQR_line_MHz": 0.01}, "Zn11": {"Vzz_1e21_V_per_m2": 0.03, "asymmetry": 0.0, "Vzz_axis": "along c (towards a neighbouring S)", "isotope": "67Zn", "quadrupole_coupling_size_MHz": 0.09, "highest_NQR_line_MHz": 0.027}, "Zn12": {"Vzz_1e21_V_per_m2": 0.048, "asymmetry": 0.0, "Vzz_axis": "along c (towards a neighbouring S)", "isotope": "67Zn", "quadrupole_coupling_size_MHz": 0.142, "highest_NQR_line_MHz": 0.043}, "Zn13": {"Vzz_1e21_V_per_m2": 0.012, "asymmetry": 0.0, "Vzz_axis": "along c (towards a neighbouring S)", "isotope": "67Zn", "quadrupole_coupling_size_MHz": 0.035, "highest_NQR_line_MHz": 0.01}, "Zn14": {"Vzz_1e21_V_per_m2": -0.075, "asymmetry": 0.0, "Vzz_axis": "along c (towards a neighbouring S)", "isotope": "67Zn", "quadrupole_coupling_size_MHz": 0.22, "highest_NQR_line_MHz": 0.066}, "Zn15": {"Vzz_1e21_V_per_m2": 0.015, "asymmetry": 0.0, "Vzz_axis": "along c (towards a neighbouring S)", "isotope": "67Zn", "quadrupole_coupling_size_MHz": 0.043, "highest_NQR_line_MHz": 0.013}, "Zn16": {"Vzz_1e21_V_per_m2": 0.028, "asymmetry": 0.0, "Vzz_axis": "along c (towards a neighbouring S)", "isotope": "67Zn", "quadrupole_coupling_size_MHz": 0.084, "highest_NQR_line_MHz": 0.025}, "Zn17": {"Vzz_1e21_V_per_m2": 0.039, "asymmetry": 0.0, "Vzz_axis": "along c (towards a neighbouring S)", "isotope": "67Zn", "quadrupole_coupling_size_MHz": 0.115, "highest_NQR_line_MHz": 0.034}, "Zn18": {"Vzz_1e21_V_per_m2": 0.017, "asymmetry": 0.0, "Vzz_axis": "along c (towards a neighbouring S)", "isotope": "67Zn", "quadrupole_coupling_size_MHz": 0.049, "highest_NQR_line_MHz": 0.015}, "S1": {"Vzz_1e21_V_per_m2": 0.084, "asymmetry": 0.0, "isotope": "33S", "quadrupole_coupling_size_MHz": 0.14, "highest_NQR_line_MHz": 0.07}, "S2": {"Vzz_1e21_V_per_m2": 0.088, "asymmetry": 0.0, "isotope": "33S", "quadrupole_coupling_size_MHz": 0.148, "highest_NQR_line_MHz": 0.074}, "S3": {"Vzz_1e21_V_per_m2": 0.019, "asymmetry": 0.0, "isotope": "33S", "quadrupole_coupling_size_MHz": 0.032, "highest_NQR_line_MHz": 0.016}, "S4": {"Vzz_1e21_V_per_m2": 0.015, "asymmetry": 0.0, "isotope": "33S", "quadrupole_coupling_size_MHz": 0.026, "highest_NQR_line_MHz": 0.013}, "S5": {"Vzz_1e21_V_per_m2": 0.2, "asymmetry": 0.0, "isotope": "33S", "quadrupole_coupling_size_MHz": 0.341, "highest_NQR_line_MHz": 0.171}, "S6": {"Vzz_1e21_V_per_m2": 0.2, "asymmetry": 0.0, "isotope": "33S", "quadrupole_coupling_size_MHz": 0.342, "highest_NQR_line_MHz": 0.171}, "S7": {"Vzz_1e21_V_per_m2": 0.01, "asymmetry": 0.0, "isotope": "33S", "quadrupole_coupling_size_MHz": 0.016, "highest_NQR_line_MHz": 0.008}, "S8": {"Vzz_1e21_V_per_m2": 0.2, "asymmetry": 0.0, "isotope": "33S", "quadrupole_coupling_size_MHz": 0.338, "highest_NQR_line_MHz": 0.169}, "S9": {"Vzz_1e21_V_per_m2": 0.013, "asymmetry": 0.0, "isotope": "33S", "quadrupole_coupling_size_MHz": 0.021, "highest_NQR_line_MHz": 0.011}, "S10": {"Vzz_1e21_V_per_m2": 0.012, "asymmetry": 0.0, "isotope": "33S", "quadrupole_coupling_size_MHz": 0.02, "highest_NQR_line_MHz": 0.01}, "S11": {"Vzz_1e21_V_per_m2": 0.081, "asymmetry": 0.0, "isotope": "33S", "quadrupole_coupling_size_MHz": 0.136, "highest_NQR_line_MHz": 0.068}, "S12": {"Vzz_1e21_V_per_m2": 0.02, "asymmetry": 0.0, "isotope": "33S", "quadrupole_coupling_size_MHz": 0.034, "highest_NQR_line_MHz": 0.017}, "S13": {"Vzz_1e21_V_per_m2": 0.009, "asymmetry": 0.0, "isotope": "33S", "quadrupole_coupling_size_MHz": 0.016, "highest_NQR_line_MHz": 0.008}, "S14": {"Vzz_1e21_V_per_m2": 0.2, "asymmetry": 0.0, "isotope": "33S", "quadrupole_coupling_size_MHz": 0.338, "highest_NQR_line_MHz": 0.169}, "S15": {"Vzz_1e21_V_per_m2": 0.014, "asymmetry": 0.0, "isotope": "33S", "quadrupole_coupling_size_MHz": 0.023, "highest_NQR_line_MHz": 0.011}, "S16": {"Vzz_1e21_V_per_m2": 0.086, "asymmetry": 0.0, "isotope": "33S", "quadrupole_coupling_size_MHz": 0.144, "highest_NQR_line_MHz": 0.072}, "S17": {"Vzz_1e21_V_per_m2": 0.014, "asymmetry": 0.0, "isotope": "33S", "quadrupole_coupling_size_MHz": 0.024, "highest_NQR_line_MHz": 0.012}, "S18": {"Vzz_1e21_V_per_m2": 0.012, "asymmetry": 0.0, "isotope": "33S", "quadrupole_coupling_size_MHz": 0.019, "highest_NQR_line_MHz": 0.01}}}, "ground_state": {"method": "r²SCAN", "program": "dft", "energy_above_hull_meV_per_atom": 0, "magnetic_order": "none"}, "run_times": {"this_property": ["r²SCAN single point with electric field gradients (36 atoms, 100 k-points): 27 s on 16 vCPUs (AMD EPYC)."]}}